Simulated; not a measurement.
{"material": "amorphous Ge₅₀Zn₄₀Al₁₀ oxide", "family": "optical oxide films and glasses", "design": {"base": "Ge", "second": "Al", "second_percent": 10, "third": "Zn", "third_percent": 40, "fourth": null, "fourth_percent": 0}, "nominal_atomic_percent": {"Al": 3.92, "Ge": 19.61, "O": 60.78, "Zn": 15.69}, "method": "One cell of this glass, which learned potentials quenched from the melt and DFT then relaxed. One cell's values scatter about the glass's. Springs kept the hot anions from pairing. So fast a quench leaves more disorder than a real glass has, and the composition may really crystallise or unmix. VASP then calculated the cells in r²SCAN+rVV10 at one k-point, without spin. A learned potential proposes how the ions follow a strain or a field, and directions in which it slides are pinned. That can leave one cell's modulus a fifth too high. The moduli are Voigt's averages, an upper bound. Neighbours are counted within 1.32 times the cation's usual distance to its three nearest anions, and their means are over the cations. The mean bond length averages each kind of bond's median. The formation energy is from the elements' crystals and molecules, with no correction. The electrons' responses are plain r²SCAN's. The spectrum is of independent electrons on a finer mesh, with the empty bands raised by HSE06's shift. Tauc's line is fitted where α is 30,000 to 200,000 per cm, and no gap is given where it ends well below the cells' lowest transitions. The index is at 633 nm, from ε∞ in a finite field, with that spectrum's dispersion.", "check_against_measurements": {"summary": "Against measurements on dense films and bulk glasses of oxides and oxynitrides, this method's mean error, and its root-mean-square error in a change, were: density 1% low and 5% (45 cases); Young's modulus 18% low and 21% (29 cases); index 1% high and 3% (34 cases); dielectric constant κ 3% low and 37% (76 cases); Tauc gap 13% low and 23% (31 cases, and 1 with no value). Over amorphous materials of all sorts, they were 1% high and 2% for 50 bond lengths, and 1% high and 13% for 53 coordination numbers. No formation energy or thermal conductivity was compared.", "properties": {"density": {"bar": "met", "least_change_taken_as_resolved": "12%"}, "Young's modulus": {"bar": "missed, with an error in a change of 21% (23% among films), against a bar of 11% and 64% for predicting no change", "least_change_taken_as_resolved": "26%"}, "refractive index": {"bar": "missed, with an error in a change of 4.1% among films, against a bar of 3.5% and 19% for predicting no change", "least_change_taken_as_resolved": "7%"}, "dielectric constant κ": {"bar": "missed, with an error in a change of 37% (45% among films), against a bar of 15% and 90% for predicting no change", "least_change_taken_as_resolved": "57%"}, "Tauc gap": {"bar": "missed, with an error in a change of 23%, against a bar of 9% and 39% for predicting no change", "least_change_taken_as_resolved": "26%"}, "mean bond length": {"bar": "missed, with an error in a change of 2.7% among films, against a bar of 2% and 22% for predicting no change", "least_change_taken_as_resolved": "4%"}, "mean coordination number": {"bar": "missed, with an error in a change of 13% (15% among films), against a bar of 10% and 69% for predicting no change", "least_change_taken_as_resolved": "17%"}}}, "atoms_in_the_cell": {"Al": 4, "Ge": 20, "O": 62, "Zn": 16}, "density_g_per_cm3": 4.802, "youngs_modulus_gpa": 101.892, "mean_coordination": 4.375, "mean_bond_length_angstrom": 1.874, "formation_energy_ev_per_atom": -1.862, "static_dielectric_constant": 9.483, "refractive_index": 1.842, "bulk_modulus_gpa": 90.868, "shear_modulus_gpa": 38.798, "electronic_dielectric_constant": 3.302, "hse06_gap_between_levels_at_gamma_ev": 3.717, "failures": [], "structure_from_the_learned_potential": {"cubic_cell_side_angstrom": 10.813, "positions_angstrom": {"Al": [[1.094, 5.365, 1.937], [4.519, 3.16, 7.579], [0.625, 8.622, 1.412], [6.839, 2.987, 9.414]], "Ge": [[7.079, 0.343, 4.161], [5.653, 8.986, 7.132], [3.163, 6.485, 9.94], [6.531, 8.7, 0.826], [2.743, 0.119, 2.328], [10.107, 4.976, 10.185], [2.194, 5.093, 7.224], [0.25, 0.911, 5.951], [5.018, 8.91, 3.734], [2.853, 3.109, 3.891], [3.488, 9.424, 0.019], [0.389, 4.774, 4.621], [10.272, 0.241, 2.921], [6.072, 5.839, 8.468], [10.051, 2.043, 8.625], [6.607, 1.279, 6.989], [3.775, 4.38, 1.147], [8.161, 5.201, 4.059], [8.225, 7.733, 7.079], [0.212, 8.808, 6.335]], "O": [[2.781, 3.487, 7.694], [6.625, 5.023, 4.778], [10.618, 9.285, 2.87], [3.068, 1.41, 3.561], [7.799, 6.071, 7.401], [10.361, 2.184, 6.909], [4.348, 3.754, 4.46], [4.705, 5.744, 9.738], [10.803, 1.26, 4.25], [5.072, 1.899, 6.493], [9.678, 3.783, 8.886], [0.751, 1.863, 9.558], [1.855, 0.489, 6.523], [10.079, 10.277, 6.171], [9.46, 1.255, 1.677], [6.538, 1.46, 2.947], [8.975, 4.905, 0.703], [7.12, 10.238, 0.195], [7.287, 2.624, 0.219], [2.523, 4.065, 2.404], [9.461, 4.752, 5.204], [1.52, 8.755, 5.211], [3.999, 0.206, 1.079], [6.409, 10.482, 7.847], [6.3, 8.943, 2.567], [3.306, 10.618, 9.526], [5.368, 4.44, 1.767], [2.705, 8.135, 9.756], [1.535, 3.43, 4.986], [0.701, 4.432, 0.272], [3.22, 6.076, 6.25], [2.863, 5.911, 0.822], [8.535, 10.323, 3.591], [3.997, 9.312, 6.765], [9.306, 0.724, 9.469], [8.728, 8.705, 8.411], [9.638, 7.712, 5.914], [6.977, 8.436, 6.052], [4.905, 8.419, 0.248], [7.569, 7.385, 0.494], [5.716, 10.187, 4.775], [7.883, 3.96, 2.834], [10.689, 9.359, 0.025], [8.577, 6.763, 3.359], [10.721, 4.335, 2.891], [3.337, 3.118, 0.05], [3.431, 9.756, 3.555], [0.597, 5.282, 6.508], [4.491, 7.385, 4.327], [1.336, 6.06, 3.784], [7.001, 4.758, 9.522], [2.329, 9.161, 1.378], [5.34, 4.725, 7.29], [10.087, 6.312, 9.105], [0.243, 6.906, 1.393], [5.183, 2.483, 9.077], [1.072, 0.57, 1.876], [7.628, 2.222, 8.045], [1.996, 5.588, 8.936], [7.641, 1.151, 5.595], [5.805, 7.64, 8.293], [0.871, 8.673, 7.925]], "Zn": [[9.074, 6.764, 1.466], [2.986, 10.346, 5.348], [7.916, 10.246, 9.23], [2.485, 9.751, 8.035], [9.556, 5.095, 7.308], [0.014, 0.486, 0.013], [7.028, 4.558, 0.768], [9.086, 8.484, 4.01], [7.441, 1.049, 1.227], [9.468, 3.218, 1.968], [1.846, 3.442, 9.707], [2.556, 7.205, 4.756], [4.119, 1.433, 10.286], [10.423, 8.191, 9.371], [4.917, 5.512, 5.401], [6.019, 3.382, 3.467]]}}, "structure_relaxed_by_dft": {"cubic_cell_side_angstrom": 10.756, "positions_angstrom": {"Al": [[1.119, 5.311, 1.929], [4.443, 3.116, 7.452], [0.619, 8.542, 1.361], [6.758, 2.956, 9.346]], "Ge": [[7.049, 0.359, 4.13], [5.578, 8.929, 7.148], [3.128, 6.448, 9.939], [6.456, 8.603, 0.854], [2.728, 0.054, 2.388], [10.081, 4.929, 10.13], [2.184, 5.122, 7.193], [0.35, 0.925, 5.889], [4.949, 8.868, 3.748], [2.819, 3.109, 3.905], [3.425, 9.375, 0.02], [0.384, 4.763, 4.609], [10.217, 0.235, 2.884], [6.018, 5.783, 8.431], [10.05, 2.016, 8.548], [6.554, 1.239, 6.973], [3.778, 4.333, 1.151], [8.106, 5.164, 4.049], [8.149, 7.696, 7.049], [0.203, 8.747, 6.255]], "O": [[2.729, 3.471, 7.585], [6.579, 4.98, 4.793], [10.483, 9.222, 2.74], [3.133, 1.397, 3.627], [7.702, 6.033, 7.381], [10.375, 2.203, 6.843], [4.299, 3.739, 4.54], [4.659, 5.681, 9.721], [10.728, 1.26, 4.211], [4.933, 1.733, 6.406], [9.657, 3.746, 8.825], [0.814, 1.807, 9.47], [1.986, 0.517, 6.389], [10.09, 10.283, 6.266], [9.395, 1.242, 1.639], [6.458, 1.461, 2.928], [8.93, 4.824, 0.689], [7.093, 10.121, 0.216], [7.108, 2.57, 0.216], [2.499, 3.934, 2.363], [9.399, 4.716, 5.201], [1.267, 8.644, 4.942], [3.954, 0.192, 1.086], [6.38, 10.418, 7.859], [6.25, 8.946, 2.589], [3.295, 10.54, 9.434], [5.341, 4.452, 1.834], [2.587, 8.069, 9.783], [1.475, 3.368, 4.981], [0.714, 4.349, 0.283], [3.212, 6.159, 6.275], [2.828, 5.854, 0.877], [8.503, 10.276, 3.612], [3.992, 9.373, 6.652], [9.239, 0.767, 9.436], [8.703, 8.636, 8.387], [9.521, 7.681, 5.877], [6.879, 8.397, 6.037], [4.829, 8.339, 0.269], [7.439, 7.232, 0.548], [5.647, 10.201, 4.767], [7.837, 3.913, 2.829], [10.688, 9.315, 10.719], [8.525, 6.716, 3.333], [10.653, 4.326, 2.884], [3.403, 3.11, 10.75], [3.388, 9.721, 3.665], [0.593, 5.309, 6.465], [4.467, 7.307, 4.282], [1.429, 5.963, 3.746], [6.947, 4.709, 9.487], [2.309, 9.1, 1.434], [5.281, 4.669, 7.24], [10.032, 6.27, 9.049], [0.241, 6.829, 1.351], [5.14, 2.388, 8.907], [1.092, 0.604, 1.905], [7.565, 2.257, 7.954], [1.978, 5.525, 8.927], [7.574, 1.198, 5.563], [5.695, 7.584, 8.298], [0.966, 8.569, 7.802]], "Zn": [[9.024, 6.689, 1.443], [3.696, 0.322, 5.394], [7.923, 10.166, 9.218], [2.448, 9.855, 7.834], [9.476, 5.05, 7.263], [0.046, 0.494, 0.015], [6.977, 4.533, 0.787], [9.081, 8.42, 3.969], [7.365, 1.016, 1.215], [9.434, 3.184, 1.965], [1.872, 3.41, 9.632], [2.523, 7.266, 4.741], [4.123, 1.388, 10.219], [10.481, 8.129, 9.261], [4.875, 5.563, 5.361], [5.977, 3.366, 3.5]]}}, "run_times": ["melt and quench on the learned potential PET-MAD-S 1.6, 6 runs (102 atoms): 2,289 to 3,006 s each on 16 vCPUs (AMD EPYC, Intel Xeon).", "r²SCAN+rVV10 relaxation in VASP, 6 runs (102 atoms): 550 to 2,460 s each on 16 vCPUs (AMD EPYC, Intel Xeon).", "r²SCAN response to a field in VASP, 4 runs (102 atoms): 1,514 to 2,865 s each on 16 vCPUs (AMD EPYC, Intel Xeon).", "r²SCAN+rVV10 force constants in VASP, 4 runs (102 atoms): 1,132 to 1,960 s each on 16 vCPUs (AMD EPYC).", "r²SCAN+rVV10 elastic constants in VASP, 6 runs (102 atoms): 1,678 to 2,892 s each on 16 vCPUs (AMD EPYC, Intel Xeon).", "HSE06 levels in VASP, 4 runs (102 atoms): 215 to 306 s each on 16 vCPUs (AMD EPYC, Intel Xeon).", "r²SCAN optical spectrum in VASP, 4 runs (102 atoms): 1,299 to 2,030 s each on 16 vCPUs (AMD EPYC, Intel Xeon)."]}